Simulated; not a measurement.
{"formula": "C13H14N4S", "space_group": "Pc", "property": "relaxed structure and formation energy", "method": {"name": "r²SCAN+rVV10", "program": "dft", "known_error": "On molecular and organic crystals with hydrogen in our tests, none with a Hubbard U, it put 14 formation energies 0.1 eV per atom below their measured enthalpies, and made volumes 5% too small, on average. Its competing phases and elements may have used any of our builds. Put on one zero, their energies agreed within 0.13 meV per atom in nine of ten, but about one magnetic run in fifty ended in another state."}, "notes": ["The hull is built from a list of measured and predicted phases of these elements, in the same method. Most of those were relaxed by a learned potential and then loosely by DFT, which in a few left the potential's cell as it was.", "The formation energy leaves out zero-point energy, which matters with so much hydrogen, and in our tests those of compounds rich in N–H bonds lay 0.06 to 0.19 eV per atom below their measured enthalpies.", "The cohesive energy is relative to free atoms, and not to free molecules.", "An organic compound can lie far above the hull and still keep, since its bonds change only over high barriers.", "The groups are judged by their atoms' distances, and leave out bonds to metals.", "A label such as C1 counts that element's sites, in the structure's order.", "The formation energy is relative to graphite, H₂ molecules, N₂ molecules and orthorhombic S₈.", "Our list of phases has no other structure of this formula, so none was compared.", "In a crystal of molecules, the gap in r²SCAN+rVV10 was typically 35 to 45% narrower than by G₀W₀ in our tests."], "structure": {"cell": {"a": 6.831, "b": 9.074, "c": 10.373, "beta": 108.58}, "sites": [["C", "2a", 0, 0.0042, 0], ["C", "2a", 0.0675, 0.2425, 0.4253], ["C", "2a", 0.1461, 0.4785, 0.335], ["C", "2a", 0.2323, 0.3549, 0.0395], ["C", "2a", 0.2987, 0.4408, 0.9508], ["C", "2a", 0.4109, 0.1565, 0.7563], ["C", "2a", 0.5104, 0.4472, 0.9723], ["C", "2a", 0.5606, 0.2856, 0.1624], ["C", "2a", 0.5834, 0.2097, 0.7278], ["C", "2a", 0.6108, 0.013, 0.93], ["C", "2a", 0.643, 0.3689, 0.0798], ["C", "2a", 0.7772, 0.1596, 0.8052], ["C", "2a", 0.7934, 0.06, 0.9103], ["H", "2a", -0.0106, 0.4859, 0.8258], ["H", "2a", 0.0681, 0.3487, 0.026], ["H", "2a", 0.1068, 0.0956, 0.0367], ["H", "2a", 0.1747, 0.494, 0.7401], ["H", "2a", 0.2044, 0.0492, 0.3903], ["H", "2a", 0.2349, 0.2662, 0.2914], ["H", "2a", 0.2574, 0.195, 0.6985], ["H", "2a", 0.5716, 0.5129, 0.9065], ["H", "2a", 0.5657, 0.2889, 0.6465], ["H", "2a", 0.617, 0.0656, 0.5102], ["H", "2a", 0.6596, 0.2234, 0.2478], ["H", "2a", 0.8085, 0.3724, 0.0997], ["H", "2a", 0.9143, 0.1981, 0.7837], ["H", "2a", 0.9798, 0.052, 0.5879], ["N", "2a", 0.0982, 0.0958, 0.4302], ["N", "2a", 0.1578, 0.3192, 0.3483], ["N", "2a", 0.358, 0.2785, 0.1433], ["N", "2a", 0.423, 0.0586, 0.8548], ["S", "2a", 0.9244, 0.3266, 0.5107]], "relaxed_in": "r²SCAN+rVV10", "before_relaxation": {"source": "a measured one from the Crystallography Open Database", "space_group": "Pc", "cell": {"a": 6.863, "b": 9.171, "c": 10.718, "beta": 108.05}, "sites": [["C", "2a", 0, 0.0058, 0], ["C", "2a", 0.0656, 0.2436, 0.4361], ["C", "2a", 0.144, 0.4815, 0.3554], ["C", "2a", 0.2296, 0.361, 0.0575], ["C", "2a", 0.2963, 0.441, 0.9688], ["C", "2a", 0.4148, 0.1505, 0.7659], ["C", "2a", 0.505, 0.4457, 0.988], ["C", "2a", 0.5544, 0.2939, 0.1755], ["C", "2a", 0.5835, 0.2032, 0.7367], ["C", "2a", 0.6142, 0.0122, 0.9343], ["C", "2a", 0.6356, 0.3717, 0.093], ["C", "2a", 0.7767, 0.1567, 0.8115], ["C", "2a", 0.7947, 0.059, 0.9135], ["H", "2a", 0.0053, 0.4878, 0.8511], ["H", "2a", 0.088, 0.3577, 0.0453], ["H", "2a", 0.0916, 0.0897, 0.0284], ["H", "2a", 0.1675, 0.4881, 0.7735], ["H", "2a", 0.1773, 0.0665, 0.3932], ["H", "2a", 0.2241, 0.2778, 0.3203], ["H", "2a", 0.2844, 0.1833, 0.7153], ["H", "2a", 0.5572, 0.4985, 0.9303], ["H", "2a", 0.5681, 0.2695, 0.6674], ["H", "2a", 0.6247, 0.0538, 0.5031], ["H", "2a", 0.6444, 0.2426, 0.246], ["H", "2a", 0.778, 0.3743, 0.1082], ["H", "2a", 0.8942, 0.1909, 0.7933], ["H", "2a", 0.9823, 0.0395, 0.5786], ["N", "2a", 0.096, 0.0993, 0.4349], ["N", "2a", 0.1553, 0.3234, 0.3641], ["N", "2a", 0.3544, 0.2882, 0.1597], ["N", "2a", 0.4268, 0.0553, 0.8624], ["S", "2a", 0.9238, 0.3208, 0.5224]]}}, "values": {"formation_energy_eV_per_atom": -0.029, "energy_above_hull_meV_per_atom": 192, "cohesive_energy_eV_per_atom": 4.88, "band_gap_eV": 3.21, "gap_is_direct": false, "least_direct_gap_eV": 3.22, "density_g_per_cm3": 1.41, "volume_Å3_per_atom": 9.52, "magnetic_order": "none", "covalent_groups_of_non_metals_per_formula_unit": {"C13H14N4S": 1}, "dimensions_of_bonding": 0, "is_polar": true, "nearest_neighbours_Å": {"H–N": 1.03, "C–H": 1.08, "C–N": 1.34, "C–C": 1.39, "C–S": 1.7}, "neighbours": {"C1 and C3": "2 H at 1.09 Å (108° apart), 1 N at 1.45 Å and 1 C at 1.51 Å (N–C–C 113 to 114°)", "C2": "2 N at 1.35 Å (116° apart) and 1 S at 1.70 Å", "C4, C6, C8 and C10": "1 H at 1.09 Å, 1 N at 1.34 Å and 1 C at 1.39 Å (N–C–C 123 to 124°)", "C5 and C13": "3 C at 1.39 to 1.51 Å", "C7, C9, C11 and C12": "1 H at 1.08 to 1.09 Å and 2 C at 1.39 Å (C–C–C 119°)", "H1, H2, H3, H4, H7, H8, H9, H10, H11, H12, H13 and H14": "1 C at 1.08 to 1.09 Å", "H5 and H6": "1 N at 1.03 Å, facing 1 N at 1.92 to 1.98 Å (N–H···N 148 to 167°)", "N1 and N2": "1 H at 1.03 Å and 2 C at 1.35 to 1.45 Å (C–N–C 123°)", "N3 and N4": "2 C at 1.34 Å (118° apart)", "S": "1 C at 1.70 Å"}, "lowest_mixture_of_other_formulas": [{"formula": "C", "share_of_atoms": 0.406}, {"formula": "(NH4)2S", "space_group": "Fm-3m", "share_of_atoms": 0.344, "formation_energy_eV_per_atom": -0.377, "structure_is_from": "OQMD"}, {"formula": "NH3", "space_group": "P2_13", "share_of_atoms": 0.25, "formation_energy_eV_per_atom": -0.365, "structure_is_from": "the Materials Project"}], "energy_above_that_mixture_meV_per_atom": 192}, "measured": ["Measured at 223 K: a = 6.863 Å, b = 9.171 Å, c = 10.718 Å and β = 108.05° (Lai and Tiekink, Acta Crystallographica E, 2002; COD 2201222). The relaxed volume is 5.0% smaller. In the measured cell, the relaxed fractional coordinates put every atom but H within 0.13 Å of its measured place, and every H within 0.27 Å. A measured place of H is often rough, above all where it was found with X-rays, which hardly see H and put it too near the atom that it is bonded to."], "notes_on_the_results": {"notes": ["DFT reaches this structure both by itself and after a learned potential has taken the relaxation's first steps. No distortion of lower symmetry was looked for, except any that an order of spins or orbitals brings, so the crystal may be unstable against one.", "The strongest bonds, judged by their lengths, form separate C₁₃H₁₄N₄S groups, and the shortest contact between those is H–N at 1.92 Å. Between atoms other than H it is N–N at 2.89 Å.", "No moments survive from a start with parallel spins.", "The band gap is indirect, from the zone-boundary point k = (0.5, 0, 0) to the zone-boundary point k = (0, 0.5, 0). The least direct gap lies at a point near k = (0, 0.33, 0). Here k is in the reciprocal axes of the conventional cell."]}, "run_times": {"relaxation_and_ground_state": ["The learned potential PET-MAD, first guess at the structure, which DFT may not use (64 atoms): 27 s on 4 vCPUs (Intel Xeon).", "r²SCAN+rVV10 single point, 2 runs (64 atoms, spin-polarised): 18 s (16 k-points) and 35 s (20 k-points) on 16 vCPUs.", "r²SCAN+rVV10 relaxation, 3 runs (64 atoms): from 20 s (60 k-points, 2 steps) to 43 s (16 k-points, 14 steps) on 16 vCPUs, summing to 89 s.", "r²SCAN+rVV10 single point with band energies, 2 runs (64 atoms, 20 k-points): 21 s (bands at 50 k-points) and 28 s (bands at 69 k-points) on 16 vCPUs (AMD EPYC).", "Together these used 53 vCPU-minutes."]}}